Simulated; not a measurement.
{"property": "core-level binding energies and their shifts (XPS)", "surface": "Si(100)-(2×1), with one OH and one H on each dimer, and every OH on the same side of the row", "species": "F2 (fluorine), after a reaction on the surface. It is split into 2 × F (bonded to the surface's Si). Within the adsorbate 1 F–F bond opened. Within the slab 1 Si–Si bond opened.", "structure_from": "r²SCAN+rVV10 in our DFT code relaxed it, after a search with a learned potential. That search was for the whole adsorbate and met this product on the way, so other products may lie lower, and the barrier to it wasn't calculated. In that functional it lies at -8.18 eV from the clean slab and the free adsorbate.", "series": ["Core levels of the products of the adsorption of the halogens on Si(100)-(2×1), with one OH and one H on each dimer, and every OH on the same side of the row, changing the halogen", "Core levels of the products of the adsorption of fluorinating gases on Si(100)-(2×1), with one OH and one H on each dimer, and every OH on the same side of the row, changing the gas", "Core levels of the products of the adsorption of F2 on the hydroxylated (100) faces of Si and Ge, changing the share of Ge", "Core levels of the products of the adsorption of F2 on Si(100), changing how the surface is ended"], "slab": "The slab was cut from the bulk crystal, with 7 atomic layers and an H-capped back. The lowest 2 layers and their H are held. The best arrangements from annealing with the learned potential PET-MAD-S were at most 0.01 eV lower in DFT. Here its cell has 56 Si, 24 H, 4 O and 2 F in all, on 1.18 nm², which makes 0.85 of the added species per nm². The clean face is metastable, as a rearranged form of a slab of 84 atoms lies about 0.8 eV lower in r²SCAN+rVV10.", "definition": "A binding energy is the energy that takes one electron out of that atom's core shell, with the other electrons relaxed and the nuclei held, as in the main line of an X-ray photoelectron spectrum (XPS). It counts from the clean face's vacuum level, with the substrate's own lines held where they are on the clean face, as spectra are aligned in practice. A measured spectrum counts from the sample's Fermi level, and so lies several eV lower, so it's the distances between the lines here, the substrate's included, that compare with one. A shift is this line less the other, so that a positive one is a higher binding energy. Its initial-state part is the change in the depth of the shell's Kohn–Sham level without a hole, and its final-state part is the rest, which is negative where the hole is better screened. Satellites, multiplets and vibrations are left out.", "method": "Plane-wave PAW DFT in VASP 6.6.1, in r²SCAN, HSE06 and PBEsol, all on that one structure, with a cutoff of 450 eV, real-space projectors, Gaussian smearing of 0.05 eV, a shifted 2×2 mesh, and the Coulomb kernel cut off across the vacuum. The PAW files are Si_GW, H, O and F. Each energy is the difference of two self-consistent total energies, with and without the hole (ΔSCF). The hole is spherical and has no spin, and the rest of the core is frozen. The runs have no spin. The electron leaves the slab. Our own classical correction turns the thin slab, with a hole in every cell, into a thick solid with one hole. It treats the hole as a charge in a layered dielectric (after Komsa and Pasquarello, Phys. Rev. Lett. 110, 095505, 2013), whose permittivity is the slab's own answer to a field in r²SCAN. With a hole the bands' fillings are held, with few or no empty bands, so VASP's warnings of too few bands and of their order are expected. The energy is minimised until a step gains under 3 meV, or for at most 16 steps (twice, if those still gain over 30), in PBEsol from the ground state's orbitals, and then in each other functional from the last one's. That aims at the state which grows out of the ground state, though where the hole pulls an empty level down, electrons can drift into it. HSE06 took one point of that mesh, plus r²SCAN's change from there to the whole mesh. Charges are Bader's, from critic2, and count the hole's own. They're only a rough guide to a shift, since a hole makes its atom's basin swell, and the border between two atoms of one element moves easily. So a species' gain of Bader electrons overstates what the hole draws from the slab, most of all where its atom is bonded to the surface. A bond here is a distance within about 0.4 Å of the sum of two covalent radii.", "scale": "The calculation gives only differences, so each functional is made to match one measured line of each element, which no shift depends on: F 1s at 694.31 eV in HF gas (as given by Beach, 1985); Si 2p3/2 at 107.1 eV in SiH4 gas (our estimate from the 107.3 eV that Ozaki et al., 2016 give for Si 2p, which we take for the doublet's centre).", "known_errors": "Our lab check was on bare and ended faces of Si, Ge, diamond and SiC, small organic molecules on Si and Ge, and bare III–V faces. r²SCAN missed 31 measured shifts between two lines of one element in one sample by 0.12 eV on average, or 25% of their mean size (HSE06 by 0.12 eV and PBEsol by 0.14 eV), and by 0.6 at most, and had the right sign in 24 of the 25 of 0.2 eV or more. It missed 6 distances between lines of unlike elements by 0.17 eV on average, or 0.06% (HSE06 by 0.16 eV and PBEsol by 0.24 eV), and by 0.3 at most. In a change of those from one species or surface to another it missed by 0.23 eV, or 25% of the changes' mean size. That met our own marks. On the molecules by which we chose the PAW files, r²SCAN's shifts differed on average from those of all-electron PySCF, whose whole core relaxes, by 0.03 eV for F (3%; 8 molecules; 0.01 eV in the final-state part alone) and 0.18 eV for Si (7%; 6 molecules; 0.11 eV in the final-state part alone). In tests on a few insulators and semiconductors, a line moved by 0.03 eV on average and 0.16 at most with the holes twice as far apart, at the same coverage (21 holes, in PBEsol); by 0.03 eV on average and 0.10 at most with a thicker slab (9 holes, in PBEsol); by 0.01 eV on average and 0.08 at most with a finer k-mesh (15 holes, in PBEsol); by 0.03 eV on average and 0.13 at most with a cutoff of 600 eV and exact projectors (9 holes, in r²SCAN). No shift of a surface species from a free molecule was checked against measurements, and such a one also has the error of the face's vacuum level. The lines are for this coverage, and include the field of the species in the other cells. In three PBEsol tests outside metals, a quarter of the coverage moved a line by 0.14 to 0.37 eV, or 14 to 27% of the species' change to the vacuum level. A line also depends on its structure: bonds 0.02 Å shorter moved one molecule's Hf 4f by 0.22 eV.", "substrate": {"about": "Its own lines are of a hole on one atom near the clean slab's middle, which is only 6 Å under its outermost atoms, moved by their initial-state shifts to the mean of that element's atoms there.", "binding_energy_eV": {"Si 2p3/2": {"r²SCAN": 103.57, "HSE06": 103.68, "PBEsol": 103.71}}, "standard_deviation_of_those_atoms'_levels_in_r²SCAN_eV": {"Si": 0.15}, "electronic_permittivity_in_the_slab's_middle_in_r²SCAN": 11.2, "change_of_the_vacuum_level_from_the_clean_face's_in_r²SCAN_eV": 0.24}, "lines": [{"line": "F 1s", "atom": "F1", "which_is": "F, bonded to Si of the surface", "atoms_like_it_with_itself": 2, "bond_lengths_ang": {"surface Si": [1.6]}, "height_over_the_clean_face's_outermost_heavy_atom_ang": 0.1, "binding_energy_eV": {"r²SCAN": 690.06, "HSE06": 689.99, "PBEsol": 690.0}, "shifts": [{"from": "free F2's F bonded to F", "eV": {"r²SCAN": -6.69, "HSE06": -6.74, "PBEsol": -6.84}, "initial-state_part_in_r²SCAN_eV": -3.68, "final-state_part_in_r²SCAN_eV": -3.01}], "in_r²SCAN": {"bader_charge_without_and_with_the_hole_e": [-0.85, -0.04], "species'_gain_of_bader_electrons_with_the_hole": 0.21, "range_of_the_like_atoms'_initial-state_shifts_from_this_one_eV": [0.0, 0.29], "correction_for_the_hole's_images_already_included_eV": 2.57}}, {"line": "Si 2p3/2", "atom": "Si2", "which_is": "surface Si bonded to O and 2 Si, and to F of the species", "atoms_like_it_with_itself": 1, "bond_lengths_ang": {"O": [1.64], "Si": [2.34, 2.34], "species F": [1.61]}, "height_over_the_clean_face's_outermost_heavy_atom_ang": -1.5, "binding_energy_eV": {"r²SCAN": 105.54, "HSE06": 105.63, "PBEsol": 105.46}, "shifts": [{"from": "the substrate's own line", "eV": {"r²SCAN": 1.97, "HSE06": 1.95, "PBEsol": 1.75}, "initial-state_part_in_r²SCAN_eV": 1.1, "final-state_part_in_r²SCAN_eV": 0.87}], "in_r²SCAN": {"bader_charge_without_and_with_the_hole_e": [1.48, 0.86], "correction_for_the_hole's_images_already_included_eV": 2.34}}, {"line": "Si 2p3/2", "atom": "Si3", "which_is": "surface Si bonded to H and 2 Si, and to F of the species", "atoms_like_it_with_itself": 1, "bond_lengths_ang": {"H": [1.49], "Si": [2.35, 2.35], "species F": [1.6]}, "height_over_the_clean_face's_outermost_heavy_atom_ang": -1.5, "binding_energy_eV": {"r²SCAN": 104.9, "HSE06": 105.0, "PBEsol": 104.87}, "shifts": [{"from": "the substrate's own line", "eV": {"r²SCAN": 1.33, "HSE06": 1.32, "PBEsol": 1.16}, "initial-state_part_in_r²SCAN_eV": 0.66, "final-state_part_in_r²SCAN_eV": 0.67}], "in_r²SCAN": {"bader_charge_without_and_with_the_hole_e": [1.39, 0.52], "correction_for_the_hole's_images_already_included_eV": 2.32}}], "agreement_of_the_functionals": {"shifts_whose_sign_they_agree_on": 3, "shifts_whose_sign_they_disagree_on": 0, "their_mean_span": "0.18 eV, or 5% of the shifts' mean size"}, "clean_face's_top_atoms'_binding_energies_in_r²SCAN_eV": ["Si bonded to O and 3 Si, 1.5 Å deep: 104.55", "Si bonded to H and 3 Si, 1.5 Å deep: 103.77", "Si bonded to 4 Si, 2.8 Å deep: 103.48"], "structure": {"about": "In Å, with z along the outward normal. The atoms with lines are numbered, and the rest of the species and the slab's nearest atoms follow.", "cell_ang": [[10.872, 0.0, 0.0], [0.0, 10.872, 0.0], [0.0, 0.0, 22.0]], "atoms": ["F1 0.00 0.00 0.00", "Si2 -2.69 2.69 -1.56", "Si3 0.30 -0.29 -1.55", "F -1.76 1.76 -0.63", "H 1.35 -1.34 -1.50", "O -3.68 3.56 -0.57", "H -3.30 4.31 -0.10", "Si -1.28 4.06 -2.84", "Si -4.06 1.29 -2.83", "Si -1.40 -1.34 -2.80", "Si 1.35 1.41 -2.79", "Si 2.76 0.01 -4.10", "Si 0.00 -2.75 -4.11"]}, "run_times": ["the ground state of a slab in VASP, in PBEsol and then r²SCAN, with its answer to a field (86 atoms): 323 s on 16 vCPUs (AMD EPYC).", "the ground state of a slab in VASP, in PBEsol and then r²SCAN and then HSE06 (86 atoms): 409 s on 16 vCPUs (Intel Xeon).", "a core hole of a slab in VASP, in PBEsol and then r²SCAN, 3 runs (86 atoms): 205 to 319 s each on 16 vCPUs (AMD EPYC).", "a core hole of a slab in VASP, in PBEsol and then r²SCAN and then HSE06, 3 runs (86 atoms): 377 to 783 s each on 16 vCPUs (AMD EPYC, Intel Xeon)."]}